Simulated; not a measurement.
{"formula": "Fe3Ge", "space_group": "Pm-3m", "property": "dilute substitutional solute", "of": {"solute": "In"}, "method": {"name": "r²SCAN supercell, relaxed in a fixed cell and corrected for its strain", "program": "dft", "known_error": "In pure non-magnetic metals, plain r²SCAN missed 22 measured heats of solution by 0.13 eV on average and up to 0.5, 32 changes of volume by 0.6 Å³ and up to 3.8, with transition metals' the worst, and 18 bindings with a vacancy by 0.07 eV and up to 0.2, and all three heats at saturation were 0.3 to 0.7 eV too high; no compound was checked; no magnet was checked in this functional."}, "notes": ["One atom of In took the place of one of Ge or Fe in a ferromagnetic supercell of 64 atoms that repeats every 10.4 Å, and the atoms were relaxed in the fixed cell. Each of two unlike sites was calculated.", "The remaining notes are on the crystal's structure and ground state.", "r²SCAN can give a metal moments that are too large, or that the real one lacks, and can choose the wrong order."], "values": {"replaces": "Ge", "heat_of_solution_from_its_element_eV": 0.84, "chemical_potential_of_the_replaced_atom_for_that_heat_from_its_element_eV": -0.2, "heat_of_solution_at_saturation_eV": 0.84, "change_of_volume_Å3_per_solute_atom": 5.7, "solute_moment_μB": -0.1}, "structure": {"cell": {"a": 3.663}, "sites": [["Fe", "3c", 0, 0.5, 0.5], ["Ge", "1a", 0, 0, 0]], "relaxed_in": "r²SCAN", "starting_structure": "a calculated one from the Materials Project"}, "ground_state": {"method": "r²SCAN", "program": "dft", "energy_above_hull_meV_per_atom": 0, "magnetic_order": "ferromagnetic"}, "notes_on_the_results": {"notes": ["Its heat of solution on Ge is 0.84 eV, counted from tetragonal In (space group I4/mmm). That is for the growth of the host that favours the solute most, with a chemical potential, counted from the element at 0 K, of −0.20 eV for Ge, in equilibrium with solid Fe₉Ge (structure by analogy). The heat would be 1.92 eV on Fe, in the growth that favours each. So those differences needn't be site preferences. The In prefers the site of Ge to that of Fe by 1.15 eV where the host is grown poorest in Ge, and the site of Ge to that of Fe by 0.88 eV where it is poorest in Fe. None of the compounds of In that were calculated would form first in that growth, so the heat at saturation is the same. The higher the heat at saturation, the less dissolves.", "With the In on Ge, relaxing moves the nearest atoms: 12 Fe by 0.05 Å outwards. The In stays on the site, and as nearest neighbours has 12 Fe at 2.64 Å. By the cell's stress and the host's bulk modulus, each atom of In would swell the crystal by 5.7 Å³, or 46% of a mean atom's volume. For the fixed cell's strain, 0.01 eV has been taken off its energy there. The In has a moment of 0.12 μB, against the host's. It changes the crystal's net moment by −0.81 μB.", "On Fe the In would change the volume by +12.3 Å³, has next to no moment, and has 8 Fe at 2.66 Å and 4 Ge at 2.71 Å.", "No site between the atoms was calculated. Each cell was relaxed again after the In had been pushed 0.3 Å off its place, so that no symmetry could hold it. That gained no more than 0.02 eV. A lower form may still have been missed. Zero-point motion and the entropy of vibrations are left out."]}, "run_times": {"this_property": ["Choice of a supercell: 2 s on 16 vCPUs (AMD EPYC).", "r²SCAN single point, 3 runs (4 atoms, 3,456 k-points, spin-polarised): 7 to 13 s each on 4 vCPUs (AMD EPYC), summing to 32 s.", "r²SCAN single point, 2 runs (64 atoms, 6×6×6 k-mesh, spin-polarised): 1.7 to 3.0 min each on 16 vCPUs (AMD EPYC).", "r²SCAN relaxation in a fixed cell, 6 runs (64 atoms, 3×3×3 k-mesh, spin-polarised): from 50 s to 4.9 min (both of those: 4 steps) on 16 vCPUs (AMD EPYC), summing to 13 min.", "Together these used 4.6 vCPU-hours.", "Its runs, timed or not, include those on the perfect crystal, but not any shared ones behind its elements' energies and its competing phases."]}}